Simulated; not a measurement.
{"formula": "Ta2VPt", "space_group": "P4_2/mmc", "property": "magnetic ground state among collinear orders", "method": {"name": "r²SCAN", "program": "dft", "known_error": "On metals of V to Ni other than oxides and halides in our tests, it told rightly whether a magnet has a net moment or is an antiferromagnet in 82 of 96, made strong magnets' net moments 14% too large on average, and gave moments to 13 of 22 that have no magnetic order. Its competing phases and elements may have used any of our builds. Put on one zero, their energies agreed within 0.13 meV per atom in nine of ten, but about one magnetic run in fifty ended in another state."}, "notes": ["The moments are spins alone, and a site's is that within a sphere whose radius is about 0.4 of its atom's shortest bond.", "The values with spin–orbit coupling rest on a further run, with no atom moved and the spins started along c. All the others leave it out.", "Plain r²SCAN's moments in the antiferromagnetic metals that we tested were about right where the measured ones are large, but 1 to 2 μB too high where those are about 2 μB or less. Plain r²SCAN also gives moments, small or large, to many metals that have no magnetic order."], "caution": "Some of these results are doubtful; see the notes after them.", "values": {"magnetic_order": "antiferromagnetic", "kind_of_order_is_decided_in_this_method": true, "net_moment_μB_per_formula_unit": 0.0, "site_moments_μB": {"V": [1.51, -1.51]}, "with_spin_orbit": {"sizes_of_spin_moments_μB": {"V": 1.48}}, "without_it_on_the_same_k_points": {"sizes_of_spin_moments_μB": {"V": 1.5}}, "list_of_orders": [{"order": "the ground state's order (spins opposed in all of the V–V pairs at 2.50 Å and none at 5.10 Å)", "energy_meV_per_magnetic_atom": -101}, {"order": "spins opposed in all of the V–V pairs at 2.50 Å and half at 5.10 Å", "energy_meV_per_magnetic_atom": -62}, {"order": "spins opposed in all of the V–V pairs at 2.50 Å and all at 5.10 Å", "energy_meV_per_magnetic_atom": -62}, {"order": "spins opposed in half of the V–V pairs at 2.50 Å and all at 5.10 Å", "energy_meV_per_magnetic_atom": -10.9}, {"order": "parallel spins (0.8 μB on V)", "energy_meV_per_magnetic_atom": 0}]}, "structure": {"cell": {"a": 5.102, "c": 5.028}, "sites": [["Ta", "4j", 0.2495, 0, 0], ["V", "2f", 0.5, 0.5, 0.25], ["Pt", "2c", 0, 0.5, 0]], "relaxed_in": "r²SCAN", "starting_structure": "a calculated one from the Open Quantum Materials Database"}, "ground_state": {"method": "r²SCAN", "program": "dft", "energy_above_hull_meV_per_atom": 19}, "notes_on_the_results": {"notes": ["By their coarse meshes of k-points, the list's energies can be several meV off.", "Spins are opposed in all of the V–V pairs at 2.51 Å. The spins form alternating (001) layers, 2.5 Å apart.", "This is the lowest state found from 12 collinear starts. The list's distances and energies, per V, are from rougher runs with fewer k-points, on the structure relaxed from parallel spins. With the two compared states relaxed and with the full k-points, this state lies 110 meV per V below parallel spins. The list leaves out further states, from −5.9 up."]}}